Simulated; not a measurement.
{"formula": "Ca2La3Ru", "space_group": "Immm", "property": "optical response and colour of a metal", "method": {"name": "r²SCAN", "program": "dft", "known_error": "In our tests on 21 metals, its reflectance near 633 nm missed the measured one by 4 percentage points in the median, but by 19 to 28 in copper, TiN and AuAl₂, and in an earlier test by 38 in VN."}, "notes": ["The spectrum is that of independent particles, without local fields or spin–orbit coupling. The free electrons' damping isn't calculated, but taken as 0.1 eV. The transitions between bands are smeared by 0.1 eV, and their lifetimes, which would smooth peaks and dips, are left out.", "A reflectance is a flat surface's at normal incidence, and the colour is that of its mirror reflection in daylight. They and ε are means over polarisations. The film is free-standing and has that mean ε, and the sunlight is AM1.5G. The sphere is far smaller than the wavelength, and a value for a range is a mean over photon energy. The dip is the lowest clear local minimum from 390 to 750 nm, and its place is only rough.", "r²SCAN misplaces the f levels of La, so the transitions from or to them are unreliable.", "The lowest plasmon is taken as the first energy at which ε₁ rises through zero with an ε₂ under 2, or under 5 if that zero is sharp. The strongest peak of energy loss can lie far higher. Over 8 eV ε₁ often grazes zero, so the plasmon can be many eV wide, and another zero could have counted. Its energy hasn't been tested against measurement."], "values": {"unscreened_plasma_energy_of_free_electrons_eV": 2.37, "least_unscreened_plasma_energy_over_polarisations_eV": 1.93, "polarisation_of_plasmon_and_onset": "along a", "lowest_plasmon_eV": 9.67, "interband_onset_eV": null, "reflectance_percent": {"450 nm": 46, "550 nm": 53, "633 nm": 59, "650 nm": 59}, "permittivity_at_633_nm": {"ε1": -6.5, "ε2": 14}, "dip_in_reflectance": {"wavelength_nm": 420, "reflectance_percent": 44}, "interband_ε2": {"0.5 eV": 75, "0.75 eV": 48, "1 eV": 31, "1.25 eV": 23, "1.5 eV": 20, "2 eV": 13, "3 eV": 9.3, "5 eV": 3.6}, "plasmonic_quality_−ε1/ε2_at_633_nm": 0.48, "colour_CIELAB": {"L*": 78, "a*": 1, "b*": 8, "C*": 8}, "sunlight_absorbed_by_an_opaque_piece_percent": 41, "daylight_through_a_10_nm_film_percent": 36, "width_of_hyperbolic_range_eV": 0.0, "absorption_of_a_small_sphere_in_water_um2_per_um3": {"400 to 700 nm": 25, "700 to 1350 nm": 6.5}, "mean_interband_ε2_from_800_to_2500_nm": 36}, "structure": {"cell": {"a": 4.063, "b": 5.646, "c": 19.937}, "sites": [["Ca", "4i", 0, 0, 0.2008], ["La", "2a", 0, 0, 0], ["La", "4i", 0, 0, 0.4026], ["Ru", "2d", 0.5, 0, 0.5]], "relaxed_in": "r²SCAN", "starting_structure": "a calculated one from the Alexandria database"}, "ground_state": {"method": "r²SCAN", "program": "dft", "energy_above_hull_meV_per_atom": 46, "magnetic_order": "none"}, "notes_on_the_results": {"notes": ["The free electrons' plasma energy is 2.37 eV (2.7 along a, 2.4 along b and 1.9 along c). The plasmon is given for light polarised along a, where the crystal conducts best. With the transitions between bands, the lowest plasmon lies at 9.67 eV, where that polarisation's ε₁ rises through zero and ε₂, with the free electrons' part, is 0.39.", "For light polarised along a, the ε₂ of the transitions between bands is already over 1 at 0.3 eV, the lowest energy that is looked at, so no onset is given. A clear window, in which it stays under 1 just above the plasmon, is looked for only where the plasmon lies under 5 eV.", "At 633 nm, by axis, ε is −5.8 + 13i along a, −10 + 15i along b and −3.3 + 13i along c. Depending on the polarisation, it reflects 58% along a, 66% along b and 52% along c, a contrast of 14 points.", "The absorption of a small sphere of it in water has no strong, clear peak between 0.5 and 5 eV, but rises to 129 μm² per μm³ by 5 eV. The sphere's plasmon needs ε₁ near −3.5 and a small ε₂."]}, "run_times": {"this_property": ["r²SCAN single point with independent-particle optics (6 atoms, 336 k-points, 84-point k-mesh for the optics, 147 bands, k·p interpolation between the k-points): 1.9 min on 4 vCPUs (AMD EPYC)."]}}